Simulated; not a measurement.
{"formula": "V5Mn4Rh", "space_group": "P4/mmm", "property": "Bader charges", "method": {"name": "r²SCAN, with Bader's analysis of the density", "program": "our DFT code", "known_error": "In our tests on over 100 crystals, our DFT code's and VASP's mean charges of an element differed by 0.01 e in the median, and by about 0.3 e at most, in perchlorates, where our DFT code's match a calculation with all the electrons."}, "notes": ["Sites are numbered by element in the order of the structure's list, and are given only where an element's atoms differ by 0.05 e or more.", "A Bader charge is not an oxidation state: in a salt it's usually smaller, and in an alloy it also counts how the atoms share the space.", "Our own script averages the atoms' charges, and gives any maximum of the density on a bond between two like atoms of a non-metal or metalloid to those atoms.", "Electrons between the atoms, as in an electride, count as an atom's unless the density has a maximum there.", "The remaining notes are on the crystal's structure and ground state.", "r²SCAN can give a metal moments that are too large, or that the real one lacks, and can choose the wrong order.", "r²SCAN's large moments on V made several metals' volumes over 5% too large in our tests."], "values": {"mean_charges_e": {"V": 0.69, "Mn": -0.56, "Rh": -1.22}, "charges_of_unlike_sites_e": {"V1": 0.59, "V2": 0.6, "V3": 0.84}, "mean_basin_volumes_Å3": {"V": 11.3, "Mn": 14.7, "Rh": 18.6}}, "structure": {"cell": {"a": 2.981, "c": 15.083}, "sites": [["V", "1a", 0, 0, 0], ["V", "2g", 0, 0, 0.1981], ["V", "2g", 0, 0, 0.3948], ["Mn", "2h", 0.5, 0.5, 0.0987], ["Mn", "2h", 0.5, 0.5, 0.2957], ["Rh", "1d", 0.5, 0.5, 0.5]], "relaxed_in": "r²SCAN", "starting_structure": "a calculated one from the Alexandria database"}, "ground_state": {"method": "r²SCAN", "program": "our DFT code", "energy_above_hull_meV_per_atom": 35, "magnetic_order": "ferrimagnetic"}, "run_times": {"this_property": ["Our DFT code, r²SCAN single point with Bader charges (10 atoms, 676 k-points, spin-polarised): 93 s on 4 vCPUs (AMD EPYC)."]}}